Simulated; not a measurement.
{"formula": "AgCuGa2Se4", "space_group": "I-4", "property": "large polarons", "method": {"name": "r²SCAN, by Fröhlich's model and Feynman's solution of it, from the band masses, the Born charges and the vibrations at Γ", "program": "dft", "known_error": "In our tests on six simple semiconductors and halides, the electrons' coupling lay within 20% of the value that follows from measurements in five (listed by Devreese, arXiv:cond-mat/0004497) and was half of it in CuCl (whose measured phonon we took from memory), and holes, edges of d or f bands and compounds of Pb, Bi or Po weren't tested."}, "notes": ["Spin–orbit coupling is left out. Where an edge is made of the levels of Se, other than s levels, it can change that carrier's mass severalfold, and the other values change with the mass.", "Masses are in electron masses, at the polar phonons' energy from each band edge, and α is the Fröhlich coupling. The model leaves out short-range forces, which can trap a carrier whatever its α.", "The remaining notes are on the crystal's structure and ground state.", "r²SCAN puts Cu's and Ag's filled d levels too high, so such a compound's gap is typically 0.6 to 1.1 eV too narrow, and can close."], "caution": "Some of these results are doubtful; see the notes after them.", "structure": {"cell": {"a": 5.785, "c": 11.144}, "sites": [["Ag", "2a", 0, 0, 0], ["Cu", "2c", 0, 0.5, 0.25], ["Ga", "2b", 0, 0, 0.5], ["Ga", "2d", 0, 0.5, 0.75], ["Se", "8g", 0.2352, 0.2361, 0.3682]], "relaxed_in": "r²SCAN", "starting_structure": "a calculated one from the Materials Project"}, "values": {"electron_frohlich_coupling": 0.161, "electron_polaron_binding_meV": 4.6, "electron_polaron_mass_m_e": 0.089, "hole_frohlich_coupling": 0.378, "hole_polaron_binding_meV": 11, "hole_polaron_mass_m_e": 0.49, "mean_longitudinal_polar_phonon_meV": 28}, "ground_state": {"method": "r²SCAN", "program": "dft", "energy_above_hull_meV_per_atom": 11, "magnetic_order": "none"}, "notes_on_the_results": {"notes": ["ε∞ is 8.94 and ε₀ is 11.5, and 1/ε∞ − 1/ε₀, as a mean over directions, is 0.0253. The longitudinal polar modes that screen most lie between 22 and 33 meV.", "Electrons, at Γ: the conductivity mass is 0.086, and α uses ⟨√m⟩² = 0.083. Summed over the polar modes, α is 0.16, and with a mean phonon of 28 meV the length √(ħ/2mω) is 40.2 Å. The polaron is bound by 4.6 meV, and its mass is 0.089.", "Holes, at Γ: the conductivity mass is 0.44, and α uses ⟨√m⟩² = 0.47. Summed over the polar modes, α is 0.38, and with a mean phonon of 28 meV the length √(ħ/2mω) is 17.0 Å. The polaron is bound by 10.8 meV, and its mass is 0.49. With the band's anisotropy, the coupling adds to the polaron's mass, to first order, as α = 0.54 would in a round band. By direction and band, the masses run from about 0.091 to 1.0 or more, so one mass stands for them only roughly.", "Each band within 0.12 eV of an edge is calculated out to 0.4 Å⁻¹ from it, and interpolated smoothly between the calculated directions. The conductivity mass is from the carriers' mean squared speed in those bands, by Boltzmann's weights. Their kT is set to two fifths of the phonons' energy, so that a parabolic band's current would be carried at that energy.", "For the coupling and the range of masses, a band is taken as a parabola in each direction, which understates α and the polaron's mass where it flattens further out. Where it doesn't reach the phonons' energy, the parabola is fitted where it comes nearest to that, and is rough. In the coupling, a split-off band counts by its Boltzmann factor at 300 K, or is left out if it's over 0.04 eV away and flat in some direction. A polaron's mass is the conductivity mass times the factor that Feynman's whole solution gives for the ellipsoid that best fits its band.", "With so narrow a calculated gap, ε∞ and a light band's mass can be far off, and the polarons' values with them."]}, "run_times": {"this_property": ["r²SCAN DFPT Γ-point phonons, permittivity and Born charges with their ground state (8 atoms, 200 k-points, further k-points of its own for the field's response): 2.5 min on 16 vCPUs (AMD EPYC).", "r²SCAN single point with band energies, 2 runs (8 atoms, 128 k-points): 20 s (bands at 49 k-points) and 56 s (bands at 169 k-points) on 4 vCPUs.", "Together these used 46 vCPU-minutes."]}}